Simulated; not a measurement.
{"formula": "Ba3Cu2Ag4", "space_group": "C2/m", "property": "relaxed structure and formation energy", "method": {"name": "r²SCAN", "program": "dft", "known_error": "On alloys and other crystals with few anions or none in our tests, it missed measured formation enthalpies by 0.05 eV per atom and volumes by 1.5% on average. Its competing phases and elements may have used any of our builds. Put on one zero, their energies agreed within 0.13 meV per atom in nine of ten, but about one magnetic run in fifty ended in another state."}, "notes": ["A learned potential took the relaxation's first steps, and DFT finished it. No distortion of lower symmetry was looked for, except any that an order of spins or orbitals brings, so the crystal may be unstable against one.", "The hull is built from a list of measured and predicted phases of these elements, in the same method. Most of those were relaxed by a learned potential and then loosely by DFT, which in a few left the potential's cell as it was.", "In our tests the cohesive energies of 22 transition metals missed by 0.4 eV per atom on average, and a compound carries its elements' errors in proportion.", "The states at the Fermi level are averaged over about 0.1 eV.", "A label such as Ba1 counts that element's sites, in the structure's order.", "The formation energy is relative to bcc Ba, fcc Cu and fcc Ag.", "Our list of phases has no other structure of this formula, so none was compared."], "values": {"formation_energy_eV_per_atom": -0.179, "energy_above_hull_meV_per_atom": 36, "cohesive_energy_eV_per_atom": 3.0, "band_gap_eV": 0.0, "states_at_fermi_level_per_eV_per_atom": 0.37, "unenhanced_sommerfeld_coefficient_mJ_per_K2_per_mol_of_atoms": 0.87, "density_g_per_cm3": 6.37, "volume_Å3_per_atom": 28.12, "magnetic_order": "none", "dimensions_of_bonding": 3, "is_polar": false, "nearest_neighbours_Å": {"Cu–Ag": 2.63, "Ba–Ag": 3.44}, "neighbours": {"Ba1": "8 Ag (2 at 3.44, 4 at 3.46 and 2 at 3.58 Å) and 4 Cu at 3.50 Å", "Ba2": "8 Ag at 3.44 to 3.62 Å and 4 Cu (1 at 3.46, 1 at 3.48 and 2 at 3.51 Å)", "Cu": "3 Ag (1 at 2.63 and 2 at 2.65 Å) and 6 Ba at 3.46 to 3.51 Å", "Ag1": "2 Cu at 2.65 Å, 1 Ag at 2.86 Å and 6 Ba (2 at 3.44 and 4 at 3.52 Å)", "Ag2": "1 Cu at 2.63 Å, 2 Ag at 2.82 Å and 6 Ba at 3.46 to 3.62 Å"}, "lowest_mixture_of_other_formulas": [{"formula": "BaAg", "space_group": "Pnma", "share_of_atoms": 0.444, "formation_energy_eV_per_atom": -0.267, "structure_is_from": "the Materials Project"}, {"formula": "BaAg2", "space_group": "P6/mmm", "share_of_atoms": 0.333, "formation_energy_eV_per_atom": -0.291, "structure_is_from": "the Materials Project"}, {"formula": "Cu", "share_of_atoms": 0.222}], "energy_above_that_mixture_meV_per_atom": 36}, "structure": {"cell": {"a": 12.029, "b": 4.682, "c": 9.261, "beta": 103.94}, "sites": [["Ba", "2a", 0, 0, 0], ["Ba", "4i", 0.3328, 0, 0.3364], ["Cu", "4i", 0.3913, 0, 0.7207], ["Ag", "4i", 0.0576, 0, 0.3819], ["Ag", "4i", 0.282, 0, 0.9351]], "relaxed_in": "r²SCAN", "before_relaxation": {"source": "a calculated one from the Alexandria database", "space_group": "C2/m", "cell": {"a": 12.15, "b": 4.748, "c": 9.386, "beta": 104.35}, "sites": [["Ba", "2a", 0, 0, 0], ["Ba", "4i", 0.3333, 0, 0.3362], ["Cu", "4i", 0.3896, 0, 0.7192], ["Ag", "4i", 0.0574, 0, 0.3819], ["Ag", "4i", 0.2819, 0, 0.9358]]}}, "notes_on_the_results": {"notes": ["The BaAg₂ in the mixture lies 7 meV per atom below a measured form, which is in space group Imma (COD 2009180).", "The relaxed crystal is itself among the listed phases, one from Alexandria.", "No lower state came from starting with parallel spins."]}, "run_times": {"relaxation_and_ground_state": ["The learned potential PET-MAD, first guess at the structure, which DFT may not use (9 atoms): 12 s on 4 vCPUs (AMD EPYC).", "r²SCAN single point, 2 runs (9 atoms): 15 s (50 k-points, spin-polarised) and 16 s (162 k-points, light settings) on 4 vCPUs (AMD EPYC).", "r²SCAN single point, 3 runs (9 atoms): from 9 s (162 k-points, spin-polarised, light settings) to 15 s (384 k-points) on 16 vCPUs (AMD EPYC), summing to 35 s.", "r²SCAN relaxation (9 atoms, 180 k-points, 4 steps): 13 s on 16 vCPUs (AMD EPYC).", "r²SCAN single point with band energies (9 atoms, 200 k-points, bands at 252 k-points): 19 s on 16 vCPUs (AMD EPYC).", "Together these used 21 vCPU-minutes."]}}